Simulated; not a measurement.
{"material": "amorphous La₅₃Hf₄₇ oxide", "family": "optical oxide films and glasses", "design": {"base": "La", "second": "Hf", "second_percent": 47, "third": null, "third_percent": 0, "fourth": null, "fourth_percent": 0}, "nominal_atomic_percent": {"Hf": 17.18, "La": 19.38, "O": 63.44}, "method": "One cell of this glass, which learned potentials quenched from the melt and DFT then relaxed. One cell's values scatter about the glass's. Springs kept the hot anions from pairing. So fast a quench leaves more disorder than a real glass has, and the composition may really crystallise or unmix. VASP then calculated the cells in r²SCAN+rVV10 at one k-point, without spin. A learned potential proposes how the ions follow a strain or a field, and directions in which it slides are pinned. That can leave one cell's modulus a fifth too high. The moduli are Voigt's averages, an upper bound. Neighbours are counted within 1.32 times the cation's usual distance to its three nearest anions, and their means are over the cations. The mean bond length averages each kind of bond's median. The formation energy is from the elements' crystals and molecules, with no correction. The electrons' responses are plain r²SCAN's. The spectrum is of independent electrons on a finer mesh, with the empty bands raised by HSE06's shift. Tauc's line is fitted where α is 30,000 to 200,000 per cm, and no gap is given where it ends well below the cells' lowest transitions. The index is at 633 nm, from ε∞ in a finite field, with that spectrum's dispersion.", "check_against_measurements": {"summary": "Against measurements on dense films and bulk glasses of oxides and oxynitrides, this method's mean error, and its root-mean-square error in a change, were: density 1% low and 5% (45 cases); Young's modulus 18% low and 21% (29 cases); index 1% high and 3% (34 cases); dielectric constant κ 3% low and 37% (76 cases); Tauc gap 13% low and 23% (31 cases, and 1 with no value). Over amorphous materials of all sorts, they were 1% high and 2% for 50 bond lengths, and 1% high and 13% for 53 coordination numbers. No formation energy or thermal conductivity was compared.", "properties": {"density": {"bar": "met", "least_change_taken_as_resolved": "12%"}, "Young's modulus": {"bar": "missed, with an error in a change of 21% (23% among films), against a bar of 11% and 64% for predicting no change", "least_change_taken_as_resolved": "26%"}, "refractive index": {"bar": "missed, with an error in a change of 4.1% among films, against a bar of 3.5% and 19% for predicting no change", "least_change_taken_as_resolved": "7%"}, "dielectric constant κ": {"bar": "missed, with an error in a change of 37% (45% among films), against a bar of 15% and 90% for predicting no change", "least_change_taken_as_resolved": "57%"}, "Tauc gap": {"bar": "missed, with an error in a change of 23%, against a bar of 9% and 39% for predicting no change", "least_change_taken_as_resolved": "26%"}, "mean bond length": {"bar": "missed, with an error in a change of 2.7% among films, against a bar of 2% and 22% for predicting no change", "least_change_taken_as_resolved": "4%"}, "mean coordination number": {"bar": "missed, with an error in a change of 13% (15% among films), against a bar of 10% and 69% for predicting no change", "least_change_taken_as_resolved": "17%"}}}, "known_limit": "In the comparison with measurements, five of nine films with much La or Zr had a calculated κ of 1.6 to 1.8 times the measured one, though two of LaLuO₃ had a third too little. So a rise in κ that comes from adding either may not be real.", "atoms_in_the_cell": {"Hf": 17, "La": 18, "O": 61}, "density_g_per_cm3": 7.521, "youngs_modulus_gpa": 104.193, "mean_coordination": 6.4, "mean_bond_length_angstrom": 2.299, "formation_energy_ev_per_atom": -3.751, "bulk_modulus_gpa": 90.386, "shear_modulus_gpa": 39.833, "failures": [], "structure_from_the_learned_potential": {"cubic_cell_side_angstrom": 11.335, "positions_angstrom": {"Hf": [[7.16, 6.336, 0.371], [6.346, 1.949, 5.647], [10.498, 4.236, 6.622], [2.819, 7.779, 0.96], [8.666, 8.53, 9.514], [4.537, 10.48, 3.289], [3.514, 1.254, 10.983], [10.776, 8.77, 4.463], [8.354, 9.239, 2.497], [1.592, 4.6, 9.949], [9.809, 4.922, 9.471], [6.836, 1.01, 2.198], [0.234, 7.254, 7.837], [9.125, 11.226, 0.08], [0.656, 3.369, 1.637], [1.096, 10.778, 1.934], [8.923, 3.344, 0.599]], "La": [[9.204, 1.237, 8.224], [2.864, 1.797, 3.959], [9.992, 1.119, 3.948], [1.704, 5.689, 4.15], [4.132, 4.534, 1.144], [2.679, 8.901, 5.947], [4.062, 4.537, 6.537], [5.235, 7.169, 3.568], [6.99, 9.489, 5.978], [4.535, 0.049, 7.885], [6.022, 3.693, 9.384], [7.785, 4.408, 3.43], [10.661, 6.806, 0.943], [1.02, 10.237, 9.823], [7.664, 6.028, 6.706], [5.723, 9.7, 0.138], [1.398, 1.753, 7.423], [4.404, 7.216, 9.001]], "O": [[8.006, 4.385, 10.423], [0.856, 1.465, 2.561], [4.891, 0.101, 10.158], [9.002, 9.194, 0.507], [8.686, 5.354, 1.439], [11.262, 10.478, 3.615], [1.247, 7.945, 4.147], [2.429, 3.663, 2.704], [9.018, 6.675, 10.469], [4.782, 9.243, 4.81], [8.579, 10.566, 9.552], [4.801, 0.903, 2.063], [10.776, 4.189, 11.264], [8.858, 9.739, 4.517], [7.655, 1.844, 4.014], [11.22, 8.616, 6.396], [7.383, 0.584, 6.722], [11.153, 11.118, 0.333], [9.225, 4.796, 5.235], [2.597, 11.216, 6.593], [5.501, 5.617, 10.79], [2.519, 11.138, 0.571], [3.116, 4.595, 8.736], [10.71, 8.603, 9.202], [2.594, 0.963, 9.268], [1.101, 8.741, 1.136], [7.075, 7.329, 4.977], [3.665, 6.48, 5.319], [4.854, 9.144, 7.612], [6.752, 7.986, 10.299], [9.21, 1.808, 10.639], [6.57, 10.324, 2.9], [10.67, 2.254, 6.121], [3.289, 6.445, 2.398], [3.709, 8.581, 10.709], [9.804, 7.846, 2.925], [2.37, 3.152, 5.671], [5.261, 2.405, 7.359], [6.074, 5.455, 2.106], [6.121, 3.951, 5.174], [10.008, 2.905, 2.285], [8.885, 3.7, 7.958], [4.253, 8.945, 1.995], [0.267, 6.108, 9.671], [5.009, 0.786, 4.802], [8.874, 0.014, 2.183], [7.98, 8.239, 7.679], [4.713, 2.846, 10.998], [9.804, 6.045, 7.773], [2.584, 10.805, 3.435], [0.33, 5.229, 2.297], [0.144, 3.722, 8.591], [7.002, 7.906, 1.73], [7.228, 2.877, 1.552], [0.62, 5.646, 6.387], [1.958, 3.098, 0.02], [2.142, 7.849, 8.036], [11.232, 0.326, 8.476], [5.758, 5.512, 7.907], [2.497, 6.019, 11.213], [7.114, 0.258, 0.396]]}}, "structure_relaxed_by_dft": {"cubic_cell_side_angstrom": 11.286, "positions_angstrom": {"Hf": [[7.113, 6.266, 0.352], [6.257, 2.004, 5.532], [10.585, 4.21, 6.585], [2.833, 7.738, 0.979], [8.625, 8.481, 9.47], [4.498, 10.497, 3.2], [3.652, 1.124, 11.066], [10.68, 8.721, 4.477], [8.318, 9.205, 2.457], [1.586, 4.587, 9.981], [9.762, 4.883, 9.408], [6.831, 1.003, 2.137], [0.251, 7.264, 7.824], [9.108, 11.185, 11.282], [0.673, 3.313, 1.681], [1.047, 10.69, 1.945], [8.898, 3.321, 0.576]], "La": [[9.18, 1.212, 8.111], [2.554, 1.676, 4.266], [9.911, 1.087, 3.981], [1.688, 5.68, 4.141], [4.097, 4.464, 1.213], [2.677, 8.932, 5.862], [3.967, 4.561, 6.526], [5.243, 7.166, 3.557], [6.969, 9.405, 5.989], [4.568, 0.084, 7.866], [5.921, 3.689, 9.34], [7.84, 4.409, 3.409], [10.628, 6.77, 0.901], [1.134, 10.109, 9.832], [7.661, 5.904, 6.652], [5.772, 9.632, 0.167], [1.424, 1.785, 7.636], [4.435, 7.257, 8.945]], "O": [[7.941, 4.365, 10.356], [0.79, 1.404, 2.584], [5.001, 0.08, 10.095], [8.883, 9.155, 0.442], [8.671, 5.316, 1.405], [11.217, 10.424, 3.666], [1.229, 7.948, 4.163], [2.402, 3.562, 2.821], [8.969, 6.63, 10.407], [4.808, 9.314, 4.769], [8.504, 10.518, 9.432], [4.801, 0.728, 1.703], [10.745, 4.168, 11.202], [8.806, 9.752, 4.478], [7.628, 1.866, 3.98], [11.088, 8.623, 6.409], [7.186, 0.594, 6.665], [11.095, 11.007, 0.351], [9.334, 4.769, 5.177], [2.644, 0.107, 6.421], [5.423, 5.57, 10.76], [2.484, 11.007, 0.599], [3.086, 4.496, 8.726], [10.655, 8.557, 9.22], [2.662, 0.795, 9.318], [1.089, 8.65, 1.133], [7.115, 7.267, 4.926], [3.646, 6.556, 5.351], [4.881, 9.13, 7.546], [6.693, 7.899, 10.236], [9.192, 1.816, 10.526], [6.542, 10.276, 2.815], [10.63, 2.166, 6.138], [3.293, 6.391, 2.427], [3.684, 8.567, 10.668], [9.765, 7.824, 2.886], [2.086, 3.302, 5.782], [5.087, 2.411, 7.211], [6.056, 5.417, 2.115], [6.184, 4.019, 5.207], [9.945, 2.894, 2.282], [8.873, 3.675, 7.874], [4.254, 8.882, 1.991], [0.271, 6.091, 9.634], [4.934, 1.019, 4.428], [8.84, 0.029, 2.126], [7.933, 8.112, 7.647], [4.662, 2.833, 10.951], [9.811, 5.991, 7.708], [2.551, 10.698, 3.446], [0.353, 5.202, 2.281], [0.154, 3.717, 8.565], [6.984, 7.844, 1.713], [7.183, 2.874, 1.511], [0.696, 5.722, 6.406], [1.947, 3.073, 0.077], [2.105, 8.036, 8.059], [11.206, 0.308, 8.522], [5.71, 5.494, 7.863], [2.475, 5.989, 11.205], [7.131, 0.288, 0.337]]}}, "run_times": ["melt and quench on the learned potential PET-MAD-S 1.6 (with VASP's single points, to correct its pressure), 6 runs (96 to 104 atoms): 5,594 to 16,414 s each on 4 vCPUs (AMD EPYC, Intel Xeon).", "r²SCAN+rVV10 relaxation in VASP, 6 runs (96 to 104 atoms): 722 to 2,689 s each on 16 vCPUs (AMD EPYC).", "r²SCAN response to a field in VASP, 4 runs (101 to 104 atoms): 2,859 to 4,791 s each on 16 vCPUs (AMD EPYC, Intel Xeon).", "r²SCAN response to a field in VASP (again, by damped steps, as the Born charges had missed their sum rule) (101 atoms): 3,139 s on 16 vCPUs (AMD EPYC).", "r²SCAN+rVV10 force constants in VASP, 4 runs (101 to 104 atoms): 1,064 to 2,738 s each on 16 vCPUs (AMD EPYC, Intel Xeon).", "r²SCAN+rVV10 elastic constants in VASP, 6 runs (96 to 104 atoms): 2,030 to 4,405 s each on 16 vCPUs (AMD EPYC, Intel Xeon).", "HSE06 levels in VASP, 4 runs (101 to 104 atoms): 314 to 857 s each on 16 vCPUs (AMD EPYC).", "r²SCAN optical spectrum in VASP, 4 runs (101 to 104 atoms): 1,034 to 2,179 s each on 16 vCPUs (AMD EPYC)."]}